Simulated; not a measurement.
{"formula": "C32H30CoN2O10", "space_group": "P-1", "property": "magnetic ground state among collinear orders", "method": {"name": "r²SCAN+rVV10", "program": "dft", "known_error": "On insulators without a U in our tests, it told rightly whether a magnet has a net moment or is an antiferromagnet in 124 of 135, missed measured ordered moments by 0.4 μB on average, and gave an order to 9 of 22 that really have none. Its competing phases and elements may have used any of our builds. Put on one zero, their energies agreed within 0.13 meV per atom in nine of ten, but about one magnetic run in fifty ended in another state."}, "notes": ["The moments are spins alone, and a site's is that within a sphere whose radius is about 0.4 of its atom's shortest bond.", "A label such as O2 counts that element's sites, in the structure's order.", "Without a U, the gap in r²SCAN+rVV10 of a compound with moments on an open d shell can be several times too narrow."], "caution": "Some of these results are doubtful; see the notes after them.", "values": {"magnetic_order": "ferromagnetic", "kind_of_order_is_decided_in_this_method": false, "net_moment_μB_per_formula_unit": 3.0, "magnetisation_T": 0.05, "site_moments_μB": {"N": 0.03, "Co": 2.59, "O2": 0.03}, "list_of_orders": [{"order": "spins opposed in all of the Co–Co pairs at 5.33 Å, all at 10.14 Å and all at 13.51 Å", "energy_meV_per_magnetic_atom": -0.2}, {"order": "spins opposed in all of the Co–Co pairs at 5.33 Å, all at 10.14 Å and none at 13.51 Å", "energy_meV_per_magnetic_atom": -0.2}, {"order": "spins opposed in all of the Co–Co pairs at 5.33 Å, none at 10.14 Å and all at 13.51 Å", "energy_meV_per_magnetic_atom": -0.2}, {"order": "spins opposed in all of the Co–Co pairs at 5.33 Å, none at 10.14 Å and none at 13.51 Å", "energy_meV_per_magnetic_atom": -0.2}, {"order": "parallel spins", "energy_meV_per_magnetic_atom": 0}]}, "structure": {"cell": {"a": 5.332, "b": 10.142, "c": 13.512, "alpha": 94.15, "beta": 100.11, "gamma": 99.21}, "sites": [["N", "2i", 0.0265, 0.9715, 0.8412], ["H", "2i", 0.0555, 0.5132, 0.1623], ["H", "2i", 0.0617, 0.6572, 0.5907], ["H", "2i", 0.1167, 0.1498, 0.5172], ["H", "2i", 0.2171, 0.9168, 0.5073], ["H", "2i", 0.1687, 0.7311, 0.773], ["H", "2i", 0.2575, 0.4723, 0.5197], ["H", "2i", 0.2765, 0.2179, 0.007], ["H", "2i", 0.3459, 0.133, 0.1943], ["H", "2i", 0.3585, 0.165, 0.3793], ["H", "2i", 0.3268, 0.5643, 0.0371], ["H", "2i", 0.4051, 0.0702, 0.859], ["H", "2i", 0.4181, 0.0571, 0.6776], ["H", "2i", 0.5107, 0.7062, 0.1163], ["H", "2i", 0.5072, 0.1344, 0.0067], ["H", "2i", 0.5095, 0.3666, 0.1127], ["Co", "1a", 0, 0, 0], ["C", "2i", 0.0293, 0.9448, 0.6327], ["C", "2i", 0.0295, 0.9347, 0.5218], ["C", "2i", 0.1177, 0.7243, 0.05], ["C", "2i", 0.1806, 0.093, 0.2259], ["C", "2i", 0.1863, 0.1096, 0.3291], ["C", "2i", 0.196, 0.6095, 0.6396], ["C", "2i", 0.2358, 0.0221, 0.8044], ["C", "2i", 0.2436, 0.0127, 0.7024], ["C", "2i", 0.2473, 0.5759, 0.1844], ["C", "2i", 0.2598, 0.6528, 0.7429], ["C", "2i", 0.319, 0.6444, 0.0949], ["C", "2i", 0.3057, 0.5075, 0.5994], ["C", "2i", 0.381, 0.6586, 0.3538], ["C", "2i", 0.4457, 0.5003, 0.2332], ["C", "2i", 0.4399, 0.5984, 0.8078], ["C", "2i", 0.4834, 0.4532, 0.665], ["O", "2i", 0.1155, 0.3289, 0.9647], ["O", "2i", 0.2012, 0.842, 0.0286], ["O", "2i", 0.2286, 0.6754, 0.265], ["O", "2i", 0.3433, 0.1363, 0.0306], ["O", "2i", 0.3946, 0.7306, 0.4306]], "relaxed_in": "r²SCAN+rVV10", "starting_structure": "a measured one from the Crystallography Open Database"}, "ground_state": {"method": "r²SCAN+rVV10", "program": "dft", "energy_above_hull_meV_per_atom": 169}, "notes_on_the_results": {"notes": ["By their coarse meshes of k-points, the list's energies can be several meV off.", "The lowest orders that were compared lie within 1 meV per magnetic atom of each other, so in this method the crystal would order only below about 10 K, if at all, unless other pairs of spins couple more strongly.", "Its volume ends 6% smaller than in the measured structure from which it began. The calculation leaves out thermal and zero-point expansion.", "The magnetic order is undecided, since the lowest states are too close to rank with confidence. One of them has opposed spins and no net moment, and the values are for another.", "No state is clearly lower than this one, of those found from nine collinear starts. The list's distances and energies, per Co, are from rougher runs with fewer k-points, on the structure relaxed from parallel spins. With the full k-points, and relaxed only where that promised a gain, the best other state lies 0.2 meV per Co lower. That is so slight that parallel spins are shown by convention. The list leaves out further states, from 0.0 up.", "Other spin states of Co were relaxed from the one that is given, of a net 3 μB per Co, with any net moment held. They kept its symmetry, so another distortion could lower them. The state of 1 μB lies 309 meV per Co higher."]}}